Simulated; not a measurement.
{"property": "adsorption energy", "adsorbate": "WF6", "adsorbate_name": "tungsten hexafluoride", "adsorbate_formula": "F6W", "surface": "a free monolayer of WSe₂", "series": ["Adsorption of compounds of W on a free monolayer of WSe₂, changing the ligands", "Adsorption of the compounds MF6 on a free monolayer of WSe₂, changing the central atom M", "Adsorption of WF6 on layered materials, changing the material"], "definition": "The energy of the slab with one adsorbate, less those of the relaxed clean slab and the free adsorbate, so that a negative one means binding. It has no zero-point, thermal or spin–orbit term.", "method": "Plane-wave PAW DFT, with a dipole correction and Gaussian smearing of 0.01 eV, extrapolated to none. r²SCAN+rVV10 relaxed the slabs at a cutoff of 570 eV with a shifted 2×2 mesh. rev-vdW-DF2, RPBE-D3 and HSE06-D3 are self-consistent single points on those structures, at 510 eV. D3 is the dftd3 library's, with zero damping for RPBE and Becke–Johnson damping for HSE06. The free adsorbate is in a box, at Γ. The DFT code's cutoffs are the middle of a smooth edge, and its single points have its search for lower electronic states. The slab's runs have no spin, and that with the adsorbate was tested for a magnetic state. This state may have a partly filled band, so it and the clean slab also had single points with a shifted 4×4 mesh. Those move its energy in r²SCAN+rVV10 only by 0.00 eV, and the first mesh's values are kept.", "slab": "The sheet has the bulk crystal's lattice, and one atom is held so that it can't drift. Its cell has 32 Se and 16 W, and one adsorbate on one side, which is 0.66 per nm².", "search": "The learned potential PET-MAD with D3 and another learned potential proposed poses from 240 starts and 48 further moves. DFT took a few steps in 10 trials, and went on to relax 4. The search was for the whole molecule, and didn't look for its reactions, whose products may lie much lower. Starts were put in contact, so a barrier may lie between the gas and a structure here.", "known_errors": "Against 9 measured energies of hydrocarbons, N₂ and CO on graphite or graphene, r²SCAN+rVV10 passed our check. It missed them by 0.01 eV on average (3% of their mean), and changes between like cases by 0.02 eV (7%). The other methods' errors in the energies were 6% in rev-vdW-DF2 and 6% in RPBE-D3. None of those adsorbates had F or W, so this case counts as unchecked. In 76 adsorptions of molecules on silicon and, less often, its oxide and nitride, mostly weak ones, the mean differences from our values corrected to CCSD(T) were 8% (0.05 eV) for r²SCAN+rVV10, 10% for rev-vdW-DF2, 12% for ωB97M-V, 15% for RPBE-D3 and 17% for HSE06-D3. In 70 random cases, two searches that were at least as thorough as this one differed by over 0.05 eV in five (by up to 1.2 eV, or about 50%), and in a sixth only one of them found a minimum with the molecule whole. So a lower structure is missed in a few per cent or more. In 25 cases, 1.3 to 2 times the area moved the energy by 0.02 eV on average (1%), and 0.19 at most. In 27 cases on nine crystalline faces, a slab half as thick again moved it by 0.01 eV on average (1%) and 0.08 at most, but on rutile TiO₂(110) the thickness moved it by up to 0.3 eV (12%).", "doubts": ["Some of these results are doubtful; see the notes after them."], "adsorption_energy_eV": {"r²SCAN+rVV10": -0.3, "rev-vdW-DF2": -0.23, "RPBE-D3": -0.37, "HSE06-D3": -0.47}, "agreement": "The 4 functionals agree on the sign. They span 0.24 eV, or 80% of r²SCAN+rVV10's value.", "in_r²SCAN+rVV10": {"geometry": {"about": "A bond here is a distance within 0.4 Å of the sum of two covalent radii, or 0.3 Å with H.", "binding": "No atom of it is within bonding distance of the surface, and it has no ordinary hydrogen bond.", "pair_that_comes_nearest_to_a_bond_ang": {"adsorbate W to surface Se": 4.39}, "height_of_its_lowest_F_over_the_outermost_Se_ang": 2.89, "its_most_changed_bonds_free_and_adsorbed_ang": {"W–F": [[1.838, 1.841], [1.838, 1.841], [1.838, 1.841], [1.838, 1.838]]}, "largest_move_in_the_slab_but_for_H_ang": {"Se": 0.0}, "shortest_distance_to_its_periodic_images_ang": 10.6}, "parts_of_the_energy_eV": {"straining_the_slab": 0.0, "straining_the_adsorbate": 0.0, "joining_the_two_in_those_shapes": -0.3}, "rVV10's_term_within_the_whole_eV": -0.23, "bader_charges_e": {"net_on_the_adsorbate's_atoms": -0.06}, "dipole_of_the_free_adsorbate_debye": 0.0, "shift_of_the_vacuum_level_on_adsorption_eV": 0.03, "structure": {"about": "In Å, from the slab's nearest atom, with z along the outward normal.", "cell_ang": [[13.2, 0.0, 0.0], [-6.6, 11.431, 0.0], [0.0, 0.0, 24.0]], "adsorbate": ["W -1.63 -0.95 3.97", "F -1.64 0.55 2.90", "F -1.62 -2.45 5.03", "F -2.93 -1.70 2.91", "F -2.92 -0.20 5.04", "F -0.33 -1.70 2.90", "F -0.32 -0.20 5.02"], "nearest_atoms_of_the_slab": ["Se 0.00 0.00 0.00", "Se -1.65 -2.86 0.00", "Se -3.30 0.00 0.00", "Se 1.65 -2.86 0.01", "Se -1.65 2.86 0.01", "Se -4.95 -2.86 0.01", "W 0.00 -1.91 -1.66", "W -1.65 0.95 -1.66", "W -3.30 -1.91 -1.66", "Se 3.30 0.00 0.01"]}}, "orbital_levels_from_the_vacuum_eV": {"about": "A thin slab's edges differ from a thick crystal's, and may be those of either face. An empty level within 1.2 eV of the vacuum is left out.", "r²SCAN+rVV10": {"clean_slab_over_the_whole_zone": {"highest_filled": -5.35, "lowest_empty": -3.65}, "free_adsorbate": {"highest_filled": -11.17, "lowest_empty": -5.23}, "clean_slab_on_the_mesh": {"highest_filled": -5.4, "lowest_empty": -3.58}, "with_the_adsorbate_on_the_mesh": {"highest_filled": -5.43, "lowest_empty": -5.22, "shares_of_those_on_the_adsorbate": [0.0, 1.0]}}, "HSE06": {"clean_slab_over_the_whole_zone": {"highest_filled": -5.48, "lowest_empty": -3.44}, "free_adsorbate": {"highest_filled": -12.37, "lowest_empty": -4.98}, "clean_slab_on_the_mesh": {"highest_filled": -5.54, "lowest_empty": -3.36}, "with_the_adsorbate_on_the_mesh": {"highest_filled": -5.54, "lowest_empty": -4.99, "shares_of_those_on_the_adsorbate": [0.0, 0.99]}}}, "notes_on_the_results": {"doubts": ["With the adsorbate the slab has little or no gap in r²SCAN+rVV10, so the energy may depend more than usual on the cell, the mesh and the functional."]}, "runs_below": "They are those on the slab with its adsorbate, and any that ran out of memory. The references' had like inputs, and are left out with their warnings. The first steps were stopped after six on purpose, which the DFT code can call a failure.", "run_times": ["relaxations with a learned potential, and not DFT (55 atoms): 39 s on one shared H100.", "search for poses with the learned potential PET-MAD-S 1.6.0 and D3 (55 atoms): 496 s on 16 vCPUs (Intel Xeon).", "r²SCAN+rVV10 first steps from several poses in the DFT code, 3 runs (55 atoms): 487 to 917 s each on 8 vCPUs (AMD EPYC).", "r²SCAN+rVV10 relaxation (55 atoms): 200 s on 8 vCPUs (Intel Xeon).", "r²SCAN+rVV10 single point, 3 runs (55 atoms): 178 to 699 s each on 16 vCPUs (AMD EPYC).", "rev-vdW-DF2 and RPBE single points (55 atoms): 90 s on 8 vCPUs (AMD EPYC).", "HSE06 single point (55 atoms): 25 s on one H200."]}